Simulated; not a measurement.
{"material": "amorphous La₀.₇Al₀.₃O₁.₅ on SiGe₃", "family": "amorphous insulators on silicon, germanium and other cubic channels", "design": {"channel": "SiGe3", "host": "La", "guest": "Al", "share": 0.3, "nitrogen": 0}, "what": "one cell of amorphous La₀.₇Al₀.₃O₁.₅", "formula": "Al12La28O60", "method": "Quenched from the melt with the learned potential PET-MAD, which also gave the vibrations, and relaxed with its cell in r²SCAN (our DFT code). The gap with vibrations is from one snapshot, so its difference from the gap at rest is noisy. A gap is at Γ. It passes over one filled level for every 20 anions, and up to as many empty ones that are spread over fewer than ten atoms. The optical permittivity is from r²SCAN in VASP.", "check_against_measurements": {"summary": "This method failed its check, against internal photoemission from one group on 12 channels and photoemission from seven groups on silicon. Between channels, a change in the insulator's conduction edge over the channel's valence edge was 0.68 eV off (root mean square), where 0.5 was allowed and predicting no change gives 0.70. A change of insulator was 0.69 eV off for electrons, against 0.64, and 0.87 for holes, against 0.92. Without silica, both were about twice as far off as predicting no change. Against internal photoemission, the conduction edges of insulators other than silica lay 0.5 eV too low on silicon, on average, and 0.5 eV too high on germanium. Barriers for holes were 0.7 eV too high on average, and Al₂O₃'s and HfO₂'s on silicon 0.9 to 2.3 eV too high. Nine of the alloy channels weren't compared, SiGe among them. The channel's gap, which the barrier for electrons subtracts, is unchecked, as are the density, the permittivity and the bonds.", "properties": {}}, "caveats": ["By our own rule, a cell is partly crystallised if its cations' strongest Bragg peak is over half a perfect crystal's. Glassy ones have 0.15 to 0.4 of it, and some lie between.", "The hybrid's gaps of these glasses can miss those of real films by about 2 eV either way. Silica's is 9.9 eV against a measured 8.9 (Afanas'ev and Stesmans, 2000)."], "quench_ps": 14.1, "partly_crystallised": false, "density_g_cm3": 5.306, "optical_permittivity_zz": 3.713, "gap_ev": {"r2scan": 4.095, "hse06": 5.117, "dielectric_dependent_pbe0": 6.029, "dielectric_dependent_pbe0_with_vibrations": 5.659}, "cations": {"Al": {"anions_around": 4.0, "median_bond_angstrom": 1.767}, "La": {"anions_around": 6.607, "median_bond_angstrom": 2.485}}, "largest_force_left_ev_angstrom": 0.043, "structure_from_learned_potential": {"lattice_angstrom": [[11.704, 0.0, 0.0], [0.0, 11.704, 0.0], [0.0, 0.0, 11.704]], "sites_fractional": [["Al", 0.2385, 0.7822, 0.6272], ["O", 0.0108, 0.3717, 0.165], ["O", 0.1326, 0.9361, 0.3426], ["La", 0.8189, 0.216, 0.4564], ["Al", 0.1253, 0.2479, 0.4664], ["La", 0.7053, 0.0602, 0.1349], ["La", 0.5943, 0.8716, 0.7632], ["La", 0.316, 0.0053, 0.3989], ["O", 0.9645, 0.6367, 0.4669], ["O", 0.658, 0.2166, 0.9987], ["O", 0.1161, 0.3637, 0.7584], ["La", 0.5993, 0.5133, 0.34], ["O", 0.7552, 0.9055, 0.2625], ["La", 0.8114, 0.6985, 0.1839], ["O", 0.2337, 0.4896, 0.08], ["La", 0.7824, 0.7116, 0.5144], ["La", 0.121, 0.7715, 0.8459], ["O", 0.1644, 0.2745, 0.9695], ["Al", 0.1412, 0.2203, 0.7109], ["La", 0.958, 0.9871, 0.6526], ["O", 0.6762, 0.6925, 0.336], ["O", 0.3779, 0.6286, 0.1776], ["La", 0.9928, 0.4702, 0.3517], ["O", 0.8551, 0.1927, 0.1994], ["La", 0.0202, 0.1237, 0.96], ["Al", 0.4038, 0.0074, 0.1299], ["O", 0.6695, 0.1365, 0.3357], ["O", 0.4964, 0.0457, 0.7621], ["La", 0.6541, 0.9838, 0.4593], ["Al", 0.5677, 0.5846, 0.9642], ["Al", 0.9969, 0.232, 0.2162], ["O", 0.68, 0.5393, 0.5224], ["La", 0.9429, 0.9785, 0.28], ["O", 0.0648, 0.181, 0.5854], ["Al", 0.5558, 0.3242, 0.0371], ["Al", 0.8481, 0.932, 0.9099], ["O", 0.0979, 0.8433, 0.6141], ["La", 0.2647, 0.2484, 0.1317], ["O", 0.5938, 0.3521, 0.184], ["O", 0.617, 0.649, 0.8338], ["La", 0.5199, 0.7823, 0.2089], ["O", 0.3117, 0.8144, 0.5012], ["O", 0.538, 0.7503, 0.6095], ["O", 0.3902, 0.1144, 0.233], ["O", 0.6201, 0.4426, 0.9681], ["La", 0.1628, 0.88, 0.127], ["La", 0.496, 0.2427, 0.3339], ["O", 0.0853, 0.1243, 0.1625], ["O", 0.5388, 0.9557, 0.1027], ["O", 0.9334, 0.8357, 0.8293], ["O", 0.8795, 0.0249, 0.463], ["O", 0.8803, 0.3944, 0.5362], ["La", 0.0439, 0.4455, 0.9715], ["O", 0.397, 0.4233, 0.6848], ["O", 0.3101, 0.0551, 0.0278], ["La", 0.1163, 0.7471, 0.4063], ["Al", 0.2811, 0.5206, 0.2257], ["O", 0.4148, 0.2965, 0.0013], ["O", 0.1779, 0.5704, 0.3223], ["O", 0.6802, 0.3916, 0.707], ["O", 0.8059, 0.5022, 0.2693], ["O", 0.8732, 0.5635, 0.0319], ["O", 0.0137, 0.2484, 0.3638], ["O", 0.8835, 0.9803, 0.0493], ["O", 0.2947, 0.8384, 0.7535], ["O", 0.5079, 0.3676, 0.4804], ["La", 0.31, 0.3809, 0.8534], ["O", 0.8364, 0.5833, 0.6775], ["Al", 0.4531, 0.7576, 0.4861], ["Al", 0.3164, 0.6145, 0.0386], ["O", 0.7515, 0.8748, 0.6236], ["La", 0.0397, 0.5174, 0.6482], ["O", 0.6256, 0.6577, 0.0842], ["La", 0.5398, 0.5528, 0.6751], ["O", 0.9916, 0.7818, 0.2372], ["O", 0.2946, 0.2085, 0.7297], ["O", 0.1231, 0.9383, 0.9512], ["La", 0.3007, 0.0292, 0.833], ["O", 0.2595, 0.2008, 0.4265], ["O", 0.3453, 0.3994, 0.2833], ["La", 0.3183, 0.4603, 0.4901], ["O", 0.0264, 0.5928, 0.8356], ["O", 0.7222, 0.8547, 0.9101], ["O", 0.1289, 0.3982, 0.4966], ["O", 0.8956, 0.3066, 0.9323], ["La", 0.7493, 0.2344, 0.8186], ["O", 0.8563, 0.0604, 0.8271], ["O", 0.2084, 0.6329, 0.615], ["Al", 0.7722, 0.461, 0.6127], ["O", 0.4453, 0.614, 0.4409], ["O", 0.2186, 0.7228, 0.0137], ["La", 0.8213, 0.6629, 0.8627], ["O", 0.4831, 0.0967, 0.4876], ["O", 0.3415, 0.8922, 0.2074], ["O", 0.7051, 0.1611, 0.6078], ["La", 0.4991, 0.2125, 0.64], ["O", 0.4167, 0.5748, 0.9368], ["O", 0.1015, 0.0941, 0.7832], ["La", 0.7906, 0.3845, 0.1044], ["O", 0.5033, 0.8655, 0.3936]]}, "structure_after_r2scan": {"lattice_angstrom": [[11.674, 0.223, -0.316], [0.223, 11.717, -0.432], [-0.316, -0.432, 11.863]], "sites_fractional": [["Al", 0.2464, 0.7865, 0.6342], ["O", 0.0278, 0.364, 0.1693], ["O", 0.1423, 0.9303, 0.3274], ["La", 0.8585, 0.206, 0.4823], ["Al", 0.1331, 0.2486, 0.476], ["La", 0.715, 0.061, 0.1241], ["La", 0.5836, 0.8852, 0.7505], ["La", 0.3283, 0.9984, 0.394], ["O", 0.9665, 0.6374, 0.4745], ["O", 0.6541, 0.2034, 0.9978], ["O", 0.1006, 0.3763, 0.7643], ["La", 0.588, 0.5231, 0.3219], ["O", 0.7398, 0.8983, 0.2523], ["La", 0.8078, 0.6903, 0.1854], ["O", 0.2279, 0.5033, 0.0795], ["La", 0.7774, 0.705, 0.5151], ["La", 0.1225, 0.7731, 0.841], ["O", 0.1578, 0.2732, 0.9623], ["Al", 0.1161, 0.229, 0.7189], ["La", 0.9306, 0.9808, 0.6676], ["O", 0.672, 0.6949, 0.3366], ["O", 0.3764, 0.6371, 0.1871], ["La", 0.9935, 0.4705, 0.3517], ["O", 0.87, 0.1932, 0.166], ["La", 0.0058, 0.1308, 0.9624], ["Al", 0.4104, 0.0248, 0.1353], ["O", 0.7062, 0.1411, 0.3411], ["O", 0.4796, 0.0555, 0.7426], ["La", 0.6714, 0.9778, 0.4409], ["Al", 0.5625, 0.5688, 0.9628], ["Al", 0.0085, 0.2264, 0.2137], ["O", 0.6785, 0.5291, 0.5068], ["La", 0.9411, 0.9663, 0.2783], ["O", 0.0544, 0.199, 0.5817], ["Al", 0.5521, 0.3134, 0.0363], ["Al", 0.8441, 0.9209, 0.9161], ["O", 0.1003, 0.8413, 0.6241], ["La", 0.2624, 0.2623, 0.128], ["O", 0.5952, 0.3491, 0.1819], ["O", 0.615, 0.6178, 0.8379], ["La", 0.5283, 0.7951, 0.205], ["O", 0.3121, 0.8207, 0.5108], ["O", 0.5349, 0.7389, 0.615], ["O", 0.3909, 0.136, 0.2392], ["O", 0.6113, 0.4233, 0.9652], ["La", 0.1732, 0.9131, 0.1156], ["La", 0.5244, 0.244, 0.3398], ["O", 0.1024, 0.1217, 0.1548], ["O", 0.5443, 0.9692, 0.1094], ["O", 0.9259, 0.8282, 0.8251], ["O", 0.8913, 0.9911, 0.4617], ["O", 0.893, 0.4019, 0.5247], ["La", 0.0375, 0.4482, 0.9667], ["O", 0.4005, 0.4099, 0.701], ["O", 0.3106, 0.0559, 0.0304], ["La", 0.1089, 0.757, 0.4159], ["Al", 0.2795, 0.5334, 0.2274], ["O", 0.4083, 0.2929, 0.0004], ["O", 0.1776, 0.5762, 0.3283], ["O", 0.6996, 0.3889, 0.6878], ["O", 0.8093, 0.503, 0.2622], ["O", 0.8674, 0.5591, 0.0269], ["O", 0.0282, 0.2343, 0.3607], ["O", 0.8928, 0.9542, 0.0585], ["O", 0.3029, 0.8468, 0.763], ["O", 0.4898, 0.3668, 0.4895], ["La", 0.306, 0.3886, 0.8599], ["O", 0.8349, 0.5869, 0.6719], ["Al", 0.4521, 0.7562, 0.4884], ["Al", 0.3131, 0.6227, 0.0465], ["O", 0.7365, 0.8812, 0.616], ["La", 0.044, 0.5269, 0.648], ["O", 0.6153, 0.6454, 0.0886], ["La", 0.5427, 0.5339, 0.6665], ["O", 0.9717, 0.7729, 0.2633], ["O", 0.2691, 0.2104, 0.7359], ["O", 0.1222, 0.9503, 0.9338], ["La", 0.2851, 0.039, 0.8366], ["O", 0.2724, 0.1898, 0.4731], ["O", 0.3452, 0.4083, 0.2784], ["La", 0.3146, 0.4753, 0.4808], ["O", 0.0271, 0.5975, 0.8413], ["O", 0.7148, 0.8501, 0.9052], ["O", 0.1358, 0.4001, 0.496], ["O", 0.8878, 0.3071, 0.9273], ["La", 0.7371, 0.2339, 0.8109], ["O", 0.8377, 0.053, 0.8538], ["O", 0.2224, 0.6353, 0.6204], ["Al", 0.7791, 0.4615, 0.5986], ["O", 0.4409, 0.6146, 0.4323], ["O", 0.2223, 0.7377, 0.0145], ["La", 0.8156, 0.6585, 0.861], ["O", 0.5062, 0.0977, 0.4693], ["O", 0.3541, 0.9121, 0.2053], ["O", 0.7941, 0.1421, 0.6379], ["La", 0.4298, 0.211, 0.621], ["O", 0.409, 0.5692, 0.9462], ["O", 0.0711, 0.1075, 0.7794], ["La", 0.7907, 0.3786, 0.0982], ["O", 0.5001, 0.859, 0.4012]]}, "run_times": ["r²SCAN and HSE06 on the channel's crystal in our DFT code (8 atoms): 227 s on 16 vCPUs (AMD EPYC).", "melt, quench and vibrations of the glass with PET-MAD, 6 runs (100 atoms): 1,392 to 1,941 s each on 4 vCPUs (AMD EPYC).", "r²SCAN relaxation of the glass in our DFT code, 6 runs (100 atoms): 110 to 1,092 s each on 16 vCPUs (AMD EPYC, Intel Xeon).", "levels of the glass in our DFT code, once with HSE06 and twice with dielectric-dependent PBE0, 6 runs (100 atoms): 223 to 820 s each on 16 vCPUs (AMD EPYC, Intel Xeon).", "melt and quench of the insulator on the channel with PET-MAD, 10 runs (219 atoms): 623 to 1,328 s each on 16 vCPUs (AMD EPYC, Intel Xeon).", "r²SCAN relaxation of the stack in our DFT code, 10 runs (219 atoms): 292 to 923 s each on 16 vCPUs (AMD EPYC, Intel Xeon)."]}